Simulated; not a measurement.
{"formula": "Ba3V2O8", "space_group": "R-3m", "property": "the gap and the moments in a hybrid functional", "method": {"name": "a hybrid functional, starting from the crystal as relaxed in r²SCAN", "program": "dft", "settings": {"hybrid": "B3LYP"}, "run_in": "B3LYP", "as_run": ["The DFT code calculated the crystal as relaxed in r²SCAN, with no atom moved, in B3LYP, which has 20% exact exchange at every range, with parameters fitted to molecules."], "in_general": "Bands and any moments are made self-consistent in the hybrid from the ground state's magnetic order, with atoms held and without spin–orbit coupling. The less a crystal screens, the more exact exchange it needs. In our tests against 125 nonmagnetic solids' measured gaps, HSE06 was mostly nearer where PBE0 gave under 5 eV, which averaged 0.5 too wide. PBE0 was nearer above. Beyond 6.5 eV both fell short. The DFT code gives the levels and the moments, and our own scripts find the band edges among them."}, "notes": ["The DFT code calculated the crystal as relaxed in r²SCAN, with no atom moved, in B3LYP, which has 20% exact exchange at every range, with parameters fitted to molecules."], "structure": {"cell": {"a": 5.79, "c": 21.344}, "sites": [["Ba", "3a", 0, 0, 0], ["Ba", "6c", 0, 0, 0.2051], ["V", "6c", 0, 0, 0.4072], ["O", "6c", 0, 0, 0.3276], ["O", "18h", 0.161, 0.839, 0.5657]], "relaxed_in": "r²SCAN", "starting_structure": "a measured one from the Crystallography Open Database"}, "values": {"band_gap_by_B3LYP_in_eV": 5.68}, "notes_on_the_results": {"notes": ["Band gap (B3LYP): 5.68 eV, indirect, from the zone-boundary point k = (0, 0, 1.5) to the zone-boundary point k = (0.5, 0, 0.5). The least direct gap is 5.85 eV, at the zone-boundary point k = (0.5, 0, 0.5). r²SCAN's own gap is 4.19 eV, and its least direct gap is 4.35 eV. Here k is in the reciprocal axes of the conventional cell."]}, "run_times": {"this_calculation": ["B3LYP single point with band energies (13 atoms, 25 k-points, bands at 4 k-points): 9 s on 16 vCPUs (AMD EPYC)."]}}